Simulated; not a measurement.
{"formula": "HfZrO4", "space_group": "P2_1", "property": "point defect", "of": {"defect": "Na on Zr's site"}, "method": {"name": "r²SCAN supercell at one k-point, searched from several starting structures in PBEsol, corrected for its size, and set against HSE06's band edges, with the energies of the states that are stable or nearly so from a larger supercell of 192 atoms", "program": "VASP 6.6.1, with our DFT code for the band edges and the permittivity, and pydefect 0.10.1 for the correction", "known_error": "This sort of defect wasn't checked systematically, but donors' levels deeper than 0.1 eV were 0.4 eV from measured ones on average, and anion vacancies' 0.6 eV, and localised holes were up to 0.8 eV too deep; formation energies were 0.5 eV off for Schottky and Frenkel pairs, nearly all in halides, and a like calculation of neutral oxygen vacancies was 0.8 eV off; those tests had no larger supercell."}, "notes": ["Charges from +1 to −3 were calculated, in a supercell of 96 atoms whose images lie 10.5 Å apart. There, at one mean-value k-point, away from Γ, VASP relaxed 52 defect structures with PBEsol, and then, with r²SCAN, the best at each charge that the defect held. A relaxation stops, often at its first step in the second functional, once it is predicted to gain under 4 meV more in the first or 8 meV in the second, and that gain is counted. One that runs out of steps may have up to 50 meV left. The size correction (after Kumagai and Oba) uses a static permittivity of 20 to 26 by axis.", "The remaining notes are on the crystal's structure and ground state.", "The gap in r²SCAN is typically 20 to 30% too narrow, by our tests."], "caution": "Some of these results are doubtful; see the notes after them.", "values": {"host_band_gap_eV": 5.71, "stable_charges": null, "transition_levels": [{"charges": "0/-1", "above_valence_band_eV": null, "below_conduction_band_eV": null}, {"charges": "-1/-2", "above_valence_band_eV": 1.3, "below_conduction_band_eV": 4.4}, {"charges": "-2/-3", "above_valence_band_eV": 1.4, "below_conduction_band_eV": 4.31, "kind": "hole localised at the defect"}], "formation_energy_with_fermi_level_at_valence_band_top_eV": {"0": null, "-1": 5.91, "-2": 7.21, "-3": 8.61}, "formation_energy_with_fermi_level_in_mid_gap_eV": 0.05, "growth_for_these_energies": {"favours_the_defect": "most", "chemical_potentials_from_elements_at_0_K_eV": {"Na": -2.29, "Zr": -9.03}, "in_equilibrium_with": ["the phases into which the crystal would decompose, in its place", "O₂ gas at 1000 K and 1 bar", "solid HfO₂ from the Materials Project", "solid ZrO₂ from the Materials Project", "solid Na₂HfO₃ (structure by analogy)"]}, "unpaired_electrons": {"0": 1, "-1": 0, "-2": 1, "-3": 0}, "capture_of_a_carrier": {"charge_before": -2, "captures": "electron", "zero_phonon_line_eV": 4.31, "relaxation_energy_eV": 1.23, "mean_phonon_energy_meV": 55, "huang_rhys_factor": 22.4, "classical_barrier_to_nonradiative_capture_eV": 1.93, "emission_peak_if_radiative_eV": 3.08, "emission_width_at_300_K_eV": 0.69}}, "structure": {"cell": {"a": 5.051, "b": 5.078, "c": 5.267, "beta": 90.03}, "sites": [["Hf", "2a", 0.2324, 0, 0.032], ["Zr", "2a", 0.2341, 0.5011, 0.4687], ["O", "2a", 0.0367, 0.2498, 0.7327], ["O", "2a", 0.0386, 0.7501, 0.7709], ["O", "2a", 0.428, 0.1387, 0.3662], ["O", "2a", 0.4338, 0.6433, 0.133]], "relaxed_in": "r²SCAN", "starting_structure": "an ordered model of a disordered alloy, made by putting other elements into a structure from the Materials Project or the Crystallography Open Database and relaxing it with the learned potential PET-OMat"}, "ground_state": {"method": "r²SCAN", "program": "our DFT code", "energy_above_hull_meV_per_atom": 19, "magnetic_order": "none"}, "notes_on_the_results": {"notes": ["Aligned by the mean electrostatic potential, HSE06's valence-band top lies 0.72 eV below r²SCAN's, and its conduction-band bottom 0.42 eV above r²SCAN's, whose gap is 4.57 eV with the supercell's settings. These values leave out spin–orbit coupling, which narrows the ground state's gap by 0.03 eV. Unless it is said below, a deep level stays put while those edges move, so its depth changes by that edge's shift.", "With r²SCAN, VASP also relaxed the states that are stable or nearly so in a larger supercell, of 192 atoms whose images lie 14.3 Å apart, and corrected them likewise. That changed their energies by +0.02 eV at +1, −0.15 eV at 0, −0.02 eV at −1, −0.02 eV at −2, +0.03 eV at −2 with the hole trapped and +0.01 eV at −3. The results include those changes, while the structures, the relaxation that follows a capture and any other state's energy are the first cell's. Counting from the valence-band top, the first cell alone gave (0/−1) not settled; (−1/−2) at 1.26 eV; (−2/−3) at 1.41 eV. Not all of that is settled.", "At the level (−2/−3) the hole is localised on a single O (one with 1 Hf, 1 Na and 1 Zr neighbours). Its energy is taken from the orbital that it empties, in the distorted cell with that orbital filled, since r²SCAN would spread it out, and moves with the valence-band top from r²SCAN to HSE06.", "At a charge of −3, it has 7 O at 2.18 to 2.48 Å, where Zr had 7 O at 2.04 to 2.26 Å. At a charge of −1, it has 7 O at 2.08 to 2.45 Å, where Zr had 7 O at 2.04 to 2.26 Å, and lies 0.3 Å off the site, and one O atom has moved 0.9 Å off its site, and two O have formed a bond of 1.52 Å. At a charge of +1, with two unpaired electrons and 66% of the atoms' spin on three O, it has 6 O at 2.10 to 2.34 Å, where Zr had 7 O at 2.04 to 2.26 Å (of which 1 O is now 2.76 Å away), and lies 0.3 Å off the site, and one O atom has moved 1.2 Å off its site, and two O have formed a bond of 1.41 Å. At a charge of −2 the defect has the localised hole. 72% of its orbital is on one O, with 8% on another O nearby. The first O's bond to Zr, of 1.99 Å, lengthens by 0.18 Å, its bond to Hf, of 2.01 Å, lengthens by 0.14 Å, and its bond to Na, of 2.18 Å, hardly changes.", "These energies put the crystal 19 meV per atom above its competing phases of other formulas, which is within the functional's error, so it is taken as level with them, which narrows the chemical potentials' range or fixes them.", "At a charge of −2 the defect can capture an electron from the conduction-band bottom, which frees 4.31 eV. The atoms then move, by 2.4 amu^½ Å in mass-weighted distance, and give 1.23 eV to phonons, so the emission peaks at 3.08 eV. Of that relaxation, 0.31 eV is the correction for the cell's size, mostly for the ions' polarisation beyond it. The motion and its forces are only those within the cell. By the forces that set off that motion, the phonons' mean energy is 55 meV, and so the Huang–Rhys factor is 22. That makes the band 0.61 eV wide at half its height in the cold, and 0.69 eV at 300 K. The two states' parabolas cross 1.9 eV up, which is the classical barrier to capture without light. Any error in HSE06's gap passes into these energies. Stiff modes rule the phonons' mean energy, so the Huang–Rhys factor is a lower bound. The electron is taken from its band's edge, though by this method it first traps itself in this crystal, by 0.38 eV, which would lower the zero-phonon line by as much. In our tests in GaN, this method's emission peaks were 0.15 to 0.9 eV too low.", "The charge 0 misses being stable by 0.62 eV. But its hole is taken to move with the valence-band top from r²SCAN to HSE06, which adds 0.72 eV, while those at +1 aren't, in much the same structure. So it may be stable, and its energy and levels aren't settled. By this method a hole also traps itself in the perfect crystal, by 0.58 eV, so no more than the rest of its depth binds it to the defect. Whether a charge more positive than 0 is stable isn't known, since that turns on an energy that this method can't give.", "These numbers aren't settled, and are only for information. The charges that came out stable are +1, −1, −2 and −3. With the Fermi level at the valence-band top, the formation energy came out at 3.94 eV at a charge of +1 and 5.55 eV at 0. Counted from the valence-band top, the runs put the level (+1/−1) at 0.98 eV.", "O₂ is taken as no richer than at 1000 K and 1 bar, and all else is at 0 K. With the Fermi level less than 2.84 eV below the conduction-band bottom its energy is below zero, so it would form until it had pushed the Fermi level back.", "The charge −2 is stable by only 0.05 eV, which is within this method's error, so it may not be stable at all. Its structure at a charge of 0 isn't described here, and may differ by bonds that are broken or made. Each charge's spin was chosen at a k-point that splits degenerate levels, and in PBEsol unless another came close there, so a higher one may be the true one. This Na has no valence electron left to give once the defect's charge is −3, so at −1 the further holes are on the host's atoms. Only the nearest neighbours are listed, so longer bonds may be left out. HSE06 often makes so wide a gap too narrow, by a few tenths of an eV or, in the widest, by over 2 eV, so levels may lie further from one edge or both than is given, and one just inside the true gap may be missed. The edges' error also passes into the formation energies of charged states, and of those with a shallow or localised carrier.", "The functionals HSE06 and DD-RSH-CAM agree that this defect can turn positive (a donor level) or negative (an acceptor level), and that it is stable at a charge of +1, 0, −1 and −3. A level counts here however deep it is, and needn't dope the crystal. Further charges may be stable in DD-RSH-CAM. The defect has no settled list of charges in r²SCAN. Of the levels that can be compared, (+1/0) differs most: HSE06 and DD-RSH-CAM put it 12% and 21% of the way up their gaps, and differ by 9% of the gap. Levels that aren't settled in r²SCAN are left out of this comparison, and the functionals may differ more on those. These results aren't independent: each hybrid starts from r²SCAN's structures and spins and tries no other charge, and r²SCAN takes HSE06's band edges."]}, "run_times": {"this_property": ["Our DFT code, r²SCAN single point (12 atoms, 90 k-points): 17 s on 4 vCPUs (Intel Xeon Platinum 8488C).", "Our DFT code, HSE06 single point with band energies (12 atoms, 36 k-points, bands at 9 k-points): 2.0 min on 16 vCPUs (AMD EPYC).", "Our DFT code, r²SCAN single point with band energies (12 atoms, 128 k-points, bands at 4 k-points): 21 s on 4 vCPUs (Intel Xeon).", "Our DFT code, r²SCAN DFPT Γ-point phonons, permittivity and Born charges with their ground state (12 atoms, 90 k-points, further k-points of its own for the field's response): 1.8 min on 4 vCPUs (Intel Xeon 6975P-C).", "pydefect, finite-size charge corrections, 67 runs: 2 to 5 s each on 4 vCPUs, summing to 2.5 min.", "Its runs, timed or not, include those on the perfect crystal, and any on an element, but not those behind its hull of competing phases."]}}